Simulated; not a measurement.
{"formula": "CsAgBr6", "space_group": "P-1", "property": "relaxed structure and formation energy", "method": {"name": "r²SCAN+rVV10", "program": "dft"}, "notes": ["DFT took every step of the relaxation. No distortion of lower symmetry was looked for, except any that an order of spins or orbitals brings, so the crystal may be unstable against one.", "The hull is built from a list of measured and predicted phases of these elements, in the same method. Most of those were relaxed by a learned potential and then loosely by DFT, which in a few left the potential's cell as it was.", "In our tests the cohesive energies of 22 transition metals missed by 0.4 eV per atom on average, and a compound carries its elements' errors in proportion.", "A label such as Br1 counts that element's sites, in the structure's order.", "The formation energy is relative to bcc Cs, fcc Ag and solid Br₂.", "r²SCAN+rVV10 puts Cu's and Ag's filled d levels too high, so such a compound's gap is typically 1 to 2 eV too narrow, and can close."], "caution": "Some of these results are doubtful; see the notes after them.", "structure": {"cell": {"a": 6.073, "b": 6.944, "c": 7.036, "alpha": 96.92, "beta": 108.57, "gamma": 108.27}, "sites": [["Cs", "1a", 0, 0, 0], ["Ag", "1g", 1, 0.5, 0.5], ["Br", "2i", -0.2519, 0.3941, 0.715], ["Br", "2i", 0.2172, 0.1217, 0.554], ["Br", "2i", 0.3494, 0.7097, 0.8294]], "relaxed_in": "r²SCAN+rVV10", "before_relaxation": {"source": "a calculated one from the Alexandria database", "space_group": "P-1", "cell": {"a": 6.433, "b": 7.403, "c": 8.471, "alpha": 96.47, "beta": 104.22, "gamma": 111.31}, "sites": [["Cs", "1a", 0, 0, 0], ["Ag", "1h", 0.5, 0.5, 0.5], ["Br", "2i", 0.1222, 0.5476, 0.9065], ["Br", "2i", 0.1755, 0.1101, 0.4657], ["Br", "2i", 0.4106, 0.7211, 0.6988]]}}, "values": {"formation_energy_eV_per_atom": -0.633, "energy_above_hull_meV_per_atom": 56, "cohesive_energy_eV_per_atom": 2.24, "band_gap_eV": 0.28, "gap_is_direct": false, "least_direct_gap_eV": 0.51, "density_g_per_cm3": 4.62, "volume_Å3_per_atom": 32.37, "magnetic_order": "none", "dimensions_of_bonding": 3, "is_polar": false, "nearest_neighbours_Å": {"Br–Br": 2.45, "Ag–Br": 2.47, "Cs–Br": 3.54}, "neighbours": {"Cs": "12 Br at 3.54 to 4.01 Å", "Ag": "6 Br (2 at 2.47, 2 at 2.49 and 2 at 3.30 Å)", "Br1": "1 Ag at 2.49 Å, 1 Br at 2.93 Å (Ag–Br–Br 125°) and 2 Cs at 3.98 and 4.01 Å", "Br2": "2 Br at 2.45 and 2.93 Å (175° apart), 1 Ag at 3.30 Å and 2 Cs at 3.59 and 3.86 Å", "Br3": "1 Ag at 2.47 Å and 2 Cs at 3.54 and 3.71 Å"}, "lowest_mixture_of_other_formulas": [{"formula": "CsAgBr3", "space_group": "Pm-3m", "share_of_atoms": 0.625, "formation_energy_eV_per_atom": -1.103, "structure_is_from": "the Materials Project"}, {"formula": "Br2", "share_of_atoms": 0.375}], "energy_above_that_mixture_meV_per_atom": 56}, "notes_on_the_results": {"notes": ["With a gap as narrow as this crystal's, r²SCAN+rVV10 can put the wrong valley lowest, as it does in Ge.", "Started from a learned potential's guess instead, DFT relaxes the crystal into another form, which isn't clearly lower.", "No moments survive from a start with parallel spins.", "The band gap is indirect, from a point near k = (0.39, 0.01, −0.01) to the zone-boundary point k = (0, 0.5, −0.5). The least direct gap lies at a point near k = (0.2, 0.05, −0.48). Here k is in the reciprocal axes of the conventional cell."], "on_the_method": {"known_error": "On compounds with a large volume per atom in our tests, it missed measured formation enthalpies by 0.06 eV per atom and volumes by 1.7% on average. Its competing phases and elements may have used any of our builds. Put on one zero, their energies agreed within 0.13 meV per atom in nine of ten, but about one magnetic run in fifty ended in another state."}}, "run_times": {"relaxation_and_ground_state": ["The learned potential PET-MAD, first guess at the structure, which DFT may not use (8 atoms): 13 s on 4 vCPUs (AMD EPYC).", "r²SCAN+rVV10 single point, 5 runs (8 atoms): from 5 s (48 k-points, light settings) to 19 s (36 k-points, spin-polarised) on 4 vCPUs, summing to 63 s.", "r²SCAN+rVV10 single point, 5 runs: from 4 s (8 atoms, 36 k-points, spin-polarised) to 14 s (8 atoms, 192 k-points) on 16 vCPUs, summing to 45 s.", "r²SCAN+rVV10 relaxation, 6 runs (8 atoms): from 6 s (36 k-points, 2 steps) to 32 s (36 k-points, 19 steps) on 16 vCPUs, summing to 80 s.", "r²SCAN+rVV10 single point with band energies, 3 runs (8 atoms, 80 k-points): from 5 s (bands at 279 k-points) to 7 s (bands at 30 k-points) on 16 vCPUs, summing to 17 s.", "Together these used 43 vCPU-minutes."]}}